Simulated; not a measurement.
{"formula": "C8H7IO2Ru", "space_group": "P-1", "property": "Bader charges", "method": {"name": "r²SCAN+rVV10, with Bader's analysis of the density", "program": "our DFT code", "known_error": "In our tests on over 100 crystals, our DFT code's and VASP's mean charges of an element differed by 0.01 e in the median, and by about 0.3 e at most, in perchlorates, where our DFT code's match a calculation with all the electrons."}, "notes": ["Sites are numbered by element in the order of the structure's list, and are given only where an element's atoms differ by 0.05 e or more.", "A Bader charge is not an oxidation state: in a salt it's usually smaller, and in an alloy it also counts how the atoms share the space.", "Our own script averages the atoms' charges, and gives any maximum of the density on a bond between two like atoms of a non-metal or metalloid to those atoms.", "The values leave out spin–orbit coupling.", "The remaining notes are on the crystal's structure and ground state.", "In a crystal of molecules, the gap in r²SCAN+rVV10 was typically 35 to 45% narrower than by G₀W₀ in our tests."], "structure": {"cell": {"a": 6.808, "b": 7.354, "c": 9.906, "alpha": 93.11, "beta": 95.58, "gamma": 107.79}, "sites": [["Ru", "2i", 0.0298, 0.2257, 0.23], ["H", "2i", 0.1656, 0.7961, 0.2979], ["H", "2i", 0.1628, 0.8984, 0.4643], ["H", "2i", 0.2667, 0.2803, 0.5088], ["H", "2i", 0.3272, 0.0541, 0.1051], ["H", "2i", 0.3534, 0.5751, 0.3477], ["H", "2i", 0.3861, 0.4322, 0.0978], ["H", "2i", 0.4005, 0.8931, 0.4076], ["C", "2i", 0.0972, 0.7247, 0.9331], ["C", "2i", 0.1297, 0.6629, 0.6716], ["C", "2i", 0.2491, 0.9108, 0.3763], ["C", "2i", 0.2836, 0.1024, 0.3244], ["C", "2i", 0.2903, 0.2716, 0.4026], ["C", "2i", 0.3204, 0.1512, 0.1888], ["C", "2i", 0.333, 0.427, 0.317], ["C", "2i", 0.3543, 0.3516, 0.1855], ["O", "2i", 0.1758, 0.6906, 0.0323], ["O", "2i", 0.2136, 0.5856, 0.6046], ["I", "2i", 0.2593, 0.1285, 0.7932]], "relaxed_in": "r²SCAN+rVV10", "starting_structure": "a measured one from the Crystallography Open Database"}, "values": {"mean_charges_e": {"Ru": 0.81, "H": 0.09, "C": 0.17, "O": -1.2, "I": -0.41}, "charges_of_unlike_sites_e": {"H1": 0.06, "H2": 0.04, "H3": 0.13, "H4": 0.12, "H5": 0.11, "H6": 0.11, "H7": 0.04, "C1": 1.01, "C2": 1.0, "C3": 0.0, "C4": -0.08, "C5": -0.15, "C6": -0.15, "C7": -0.12, "C8": -0.12}, "mean_basin_volumes_Å3": {"Ru": 15.9, "H": 6.4, "C": 10.4, "O": 19.8, "I": 49.4}}, "ground_state": {"method": "r²SCAN+rVV10", "program": "our DFT code", "energy_above_hull_meV_per_atom": 166, "magnetic_order": "none"}, "run_times": {"this_property": ["Our DFT code, r²SCAN+rVV10 single point with Bader charges (38 atoms, 90 k-points): 32 s on 16 vCPUs (AMD EPYC)."]}}